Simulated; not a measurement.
{"formula": "RbCe2Cl6", "space_group": "C2/c", "property": "refractive index and optical absorption", "method": {"name": "r²SCAN+U by independent particles, moved to HSE06's gap, without excitons, local fields, phonons or spin–orbit coupling", "program": "dft", "known_error": "We have no test on magnets, and in our tests on 54 other crystals with direct gaps over 1.2 eV, it missed the refractive index measured below the gap by 3% on average."}, "notes": ["Spin–orbit coupling, which is left out, splits a partly filled f shell, and may change the gap and this spectrum markedly.", "The onsets share the error of HSE06's gap. We have no test on such magnets, and in our tests on 44 magnetic insulators of 3d metals HSE06 missed the measured gap by 0.7 eV on average.", "Coordinates of k are in the reciprocal axes of the conventional cell.", "The remaining notes are on the crystal's structure and ground state.", "In our tests on UO₂, CeO₂ and CeF₃, the gap in r²SCAN+U was about 1 to 3 eV too narrow (against the measured gaps in Chen and Kaltsoyannis, J. Phys. Chem. C 126, 11426, 2022; Lukens et al., Chemical Science, 2023; and Itoh et al., Journal of Luminescence, 2009).", "r²SCAN+U can choose the wrong magnetic order, or give one to a crystal that really has none."], "caution": "Some of these results are doubtful; see the notes after them.", "values": {"refractive_index_at_long_wavelengths": 1.96, "electronic_permittivity": 3.82, "refractive_index_at_589_nm": 1.67, "refractive_index_at_589_nm_by_polarisation": {"at 26° from c": 1.68, "at 25° from b": 1.66, "at 5° from a": 1.69}, "birefringence_at_long_wavelengths": 0.698, "birefringence_at_589_nm": 0.032, "abbe_number": null, "onset_of_direct_absorption_at_1_per_μm_eV": 1.14, "onset_above_band_gap_eV": 0.22, "onset_of_direct_absorption_at_10_per_μm_eV": 1.16, "direct_absorption_at_589_nm_per_μm": 3.3, "efficiency_of_an_ideal_solar_cell_0.5_μm_thick_by_direct_absorption_percent": 23.6}, "structure": {"cell": {"a": 17.839, "b": 8.968, "c": 8, "beta": 103.08}, "sites": [["Rb", "4e", 0, 0.1773, 0.25], ["Ce", "8f", 0.2418, 0.0044, 0.871], ["Cl", "8f", 0.1216, 0.0009, 0.0603], ["Cl", "8f", 0.1754, 0.3143, 0.3397], ["Cl", "8f", 0.1764, 0.3174, 0.8353]], "relaxed_in": "r²SCAN+U (U = 1 eV on Ce)", "starting_structure": "a guess, made by putting other elements into another crystal's structure, and relaxing or resizing it with learned potentials"}, "ground_state": {"method": "r²SCAN+U", "program": "dft", "energy_above_hull_meV_per_atom": 0, "magnetic_order": "ferromagnetic", "kind_of_order_is_decided_in_this_method": false}, "notes_on_the_results": {"notes": ["Every transition is moved up by 0.89 eV, which makes the least direct gap 1.14 eV, as in HSE06. The band gap in HSE06 is 0.92 eV, and without a phonon or the flip of a spin nothing is absorbed between the two.", "The transition across r²SCAN+U's least direct gap, at a point near k = (1.18, 0, −0.39), is forbidden or nearly so: its Kane energy 2|p|²/m is under 0.01 eV. No transition at that point up to 3.0 eV higher has a mean Kane energy of 1 eV. But absorption is strong just above that gap, so the transition across the least direct gap doesn't describe the edge.", "Some polarisation reaches 1 per μm at 1.14 eV, and at 1.45 eV all of them do, a spread of 0.31 eV. The first polarisation lies along c and the last perpendicular to the bc plane, 89° apart.", "Up to 8 eV, the mean ε₂, smoothed by 0.1 eV, has peaks of 3.9 at 1.2 eV, 0.88 at 2.5 eV and 0.26 at 3.8 eV.", "Light of 589 nm lies above the direct gap, so the index there is the real part of a complex one, which we haven't tested and which can change fast with the wavelength. The mean index rises by 0.1333 from 656 to 486 nm, for an Abbe number of 5.0, which doesn't count, since the crystal absorbs at or near those wavelengths.", "Sunlight (AM1.5G) offers 52.1 mA/cm² above the band gap of 0.92 eV, of which a film 500 nm thick on a mirror, with no reflection at its front, absorbs 41.2 by direct transitions. With only the radiative loss of a perfect absorber with that gap, a film's efficiency would be 23.6%. That is as uncertain as the absorption near the edge.", "The shift exceeds the gap that it corrects, so the strength of the absorption near the edge is uncertain. Where that absorption is strong, the index is uncertain too, even at long wavelengths. In a magnet one shift for all transitions is crude, and those within an ion's own shell, which colour many such crystals, are missing. Its magnetic order, with its orbitals, has less symmetry than the given structure, and so adds to any difference between polarisations. Domains, or warmth, would average that part out. r²SCAN+U misplaces the f levels of Ce, so the transitions from or to them are unreliable.", "The remaining notes are on the crystal's structure and ground state.", "The lowest calculated mixture of competing phases rests on the fitted energy of Ce, with which that metal's compounds are usually off by 0.1 eV for each of its atoms, and seldom by over 0.3. Alloys and other metal-rich compounds of Ce are left out in r²SCAN+U, and one of them might lower the mixture.", "The magnetic order is undecided, since an order that lay near or below parallel spins in rougher runs has no final run on this structure.", "A distortion to a lower symmetry strains the crystal by up to 0.5% and shifts atoms by up to 0.06 Å, which is averaged out in the structure that is given."]}, "run_times": {"this_property": ["HSE06 single point with band energies, 2 runs (18 atoms, 12 k-points, bands at 6 k-points, spin-polarised): 57 to 69 min each on 32 vCPUs (Intel Xeon).", "PBEsol+U single point, with its SCF unconverged (18 atoms, 8 k-points, spin-polarised): 9.4 min on 4 vCPUs (Intel Xeon).", "PBEsol+U single point, 2 runs (18 atoms, 8 k-points, spin-polarised): 1.7 to 14 min each on 4 vCPUs (Intel Xeon).", "PBEsol+U search for the lowest filling of the orbitals (18 atoms, 8 k-points, spin-polarised, light settings): 13 min on 4 vCPUs (Intel Xeon).", "HSE06 single point with band energies, with its SCF unconverged (18 atoms, 12 k-points, bands at 6 k-points, spin-polarised): 2.8 min on 32 vCPUs (Intel Xeon).", "r²SCAN+U single point with independent-particle optics, 2 runs (18 atoms, 72 k-points, spin-polarised): 5.1 min (1 k-point for the optics, 73 empty bands) and 2.6 h (155 empty bands, k·p interpolation between the k-points) on 16 vCPUs (Intel Xeon).", "Together these used 114 vCPU-hours."]}}